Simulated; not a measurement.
{"formula": "BiCl3", "space_group": "Pnma", "property": "orbital make-up of the electronic states", "method": {"name": "r²SCAN+rVV10, with Löwdin's projections of the states", "program": "our DFT code", "known_error": "In our tests on 61 crystals, our DFT code and VASP agreed within 0.05 eV on a centre and 1 point on a share nine times in ten, but another choice of orbitals often changes a share by 10 to 60% of itself, and typically moves a centre by 0.1 eV, or by 0.3 for an early metal's d and 0.7 for a metal's p."}, "notes": ["Our DFT code projects the states on free atoms' orbitals, made orthogonal by Löwdin's method, and our own script averages over energy, so counts and shares are approximate.", "A shell's centre is the mean energy of the middle 80% of its filled states, over all its element's atoms, and its marks are the means around their 10% and 90% points. Its count includes its share of the bonds, so a formally empty shell has one too.", "Energies are from the valence-band top, and states are counted down to −17 eV. A shell may have gaps between its marks, so its centre is a mean and needn't be a level. Weight in a distant band can pull a mark far out, and the centre too.", "The shares of the highest filled and the lowest empty state are means over any states that are degenerate with them. Those within 0.3 eV can differ, since a flatter band nearby can outweigh that state.", "The rest of the states lies in shells that aren't named, such as most elements' outer s, or in no orbital, as between the atoms.", "These states are calculated without spin–orbit coupling, which would split Bi 6p.", "The remaining notes are on the crystal's structure and ground state.", "A measured crystal that otherwise matches it is reported with a distortion to a lower symmetry, which the calculated one lacks.", "A real form can lie above another if it is made at high pressure or temperature. DFT can also misrank two forms, as r²SCAN puts rutile above anatase, and hcp Co above bcc.", "Without spin–orbit coupling, the gap in r²SCAN+rVV10 of a compound of Pb, Bi or Po can be far wider than the real one, as it is in PbTe and Bi₂Te₃.", "With spin–orbit coupling a gap in r²SCAN+rVV10 is usually too narrow, so it needn't be nearer the real one than the gap without."], "caution": "The crystal's structure or ground state is in some doubt; see the notes after the results.", "values": {"filled_shells": {"Bi 6s": {"electrons_per_atom": 2.0, "centre_eV": -8.84, "lower_mark_eV": -12.9, "upper_mark_eV": -2.5}, "Bi 6p": {"electrons_per_atom": 1.8, "centre_eV": null, "lower_mark_eV": null, "upper_mark_eV": -1.5}, "Cl 3p": {"electrons_per_atom": 5.4, "centre_eV": -1.44, "lower_mark_eV": -3.4, "upper_mark_eV": -0.3}}, "shares_within_0.3_eV_of_the_valence_band_top_percent": {"Cl 3p": 96, "Bi 6s": 3, "Bi 6p": 1, "the rest": 1}, "shares_within_0.3_eV_of_the_conduction_band_bottom_percent": {"Bi 6p": 69, "Cl 3p": 19, "Bi 6s": 1, "the rest": 12}, "shares_of_the_highest_filled_state_percent": {"Cl 3p": 93, "Bi 6s": 5, "Bi 6p": 1, "the rest": 1}, "shares_of_the_lowest_empty_state_percent": {"Bi 6p": 69, "Cl 3p": 18, "Bi 6s": 1, "the rest": 12}}, "structure": {"cell": {"a": 7.525, "b": 8.826, "c": 6.256}, "sites": [["Bi", "4c", 0.07, 0.25, 0.0145], ["Cl", "4c", 0.4545, 0.25, 0.8638], ["Cl", "8d", 0.1757, 0.5619, 0.8569]], "relaxed_in": "r²SCAN+rVV10", "starting_structure": "a measured one from the Crystallography Open Database"}, "ground_state": {"method": "r²SCAN+rVV10", "program": "our DFT code", "energy_above_hull_meV_per_atom": 10, "magnetic_order": "none"}, "notes_on_the_results": {"notes": ["Part of Bi 6p lies far down, among the s bands, which pull its lower mark down to −14.0 eV, and can pull its centre too, which comes out at −4.26 eV, so neither is given as a value.", "The remaining notes are on the crystal's structure and ground state.", "Its volume ends 6% smaller than in the measured structure from which it began, which is beyond the usual error.", "The crystal's relaxation began in space group Pna2_1 with 16 atoms in the primitive cell, and ended within 0.03 Å of the higher symmetry of space group Pnma.", "The crystal lies 10 meV per atom above another structure of this formula, one from our own calculations in space group Cmc2_1."]}, "run_times": {"this_property": ["Our DFT code, r²SCAN+rVV10 single point with density of states (16 atoms, 48 k-points, 504-point k-mesh for the density of states): 54 s on 16 vCPUs (AMD EPYC)."]}}